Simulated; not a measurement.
{"formula": "Sr2Ag3Sn5", "space_group": "Ibam", "property": "electric field gradients and quadrupole couplings", "method": {"name": "r²SCAN", "program": "dft", "known_error": "In our tests on 74 crystals, 83 quadrupole couplings of various elements lay typically 10% from the measured ones, and within 25% four times in five, though small ones can be far off."}, "notes": ["The gradients are for atoms at rest. Vzz is the tensor's principal value of largest size. A coupling is the size of eQVzz/h, for the isotope's tabulated quadrupole moment Q (Stone, IAEA, INDC(NDS)-0833, 2021). A site's number counts its element's sites in the structure's order.", "Spin–orbit coupling is left out, which can move the gradients at and beside Sn. In our tests it moved some heavy elements' by next to nothing, and Bi's in Bi₂Se₃ by over half.", "The remaining notes are on the crystal's structure and ground state.", "r²SCAN puts grey tin, the reference for Sn, about 0.1 eV per atom too far below white tin, the metal (against the real difference in Mehl et al., arXiv:2010.07168). So a metal's formation energy can be about 0.1 eV too high for each Sn atom, as our fit to measured intermetallics also finds, with a wide scatter. That changes its energy above the hull only where elemental Sn is a competing phase."], "structure": {"cell": {"a": 12.038, "b": 13.215, "c": 6.665}, "sites": [["Sr", "8j", 0.244, 0.3733, 0], ["Ag", "4a", 0, 0, 0.25], ["Ag", "8j", 0.1325, 0.6316, 0], ["Sn", "4b", 0.5, 0, 0.25], ["Sn", "8g", 0, 0.2431, 0.25], ["Sn", "8j", 0.1445, 0.1131, 0]], "relaxed_in": "r²SCAN", "starting_structure": "a calculated one from the Open Quantum Materials Database"}, "values": {"sites": {"Sr": {"Vzz_1e21_V_per_m2": 1.94, "asymmetry": 0.6, "Vzz_axis": "at 62° to its shortest bond (to Sn)", "isotope": "87Sr", "quadrupole_coupling_size_MHz": 14.3, "highest_NQR_line_MHz": 2.31}, "Ag1": {"Vzz_1e21_V_per_m2": -2.98, "asymmetry": 0.61}, "Ag2": {"Vzz_1e21_V_per_m2": -4.08, "asymmetry": 0.33}, "Sn1": {"Vzz_1e21_V_per_m2": -20.3, "asymmetry": 0.3}, "Sn2": {"Vzz_1e21_V_per_m2": -12.5, "asymmetry": 0.23}, "Sn3": {"Vzz_1e21_V_per_m2": -13.2, "asymmetry": 0.02}}}, "ground_state": {"method": "r²SCAN", "program": "dft", "energy_above_hull_meV_per_atom": 14, "magnetic_order": "none"}, "notes_on_the_results": {"notes": ["At Ag1, Ag2, Sn1, Sn2 and Sn3, a coarser mesh of k-points may change the gradient by up to a quarter, or by 0.04 × 10²¹ V/m² where it is small."]}, "run_times": {"this_property": ["r²SCAN single point with electric field gradients, 2 runs (20 atoms): 21 s (160 k-points) and 75 s (360 k-points) on 16 vCPUs (Intel Xeon)."]}}